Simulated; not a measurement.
{"formula": "Ag3ZrF8", "space_group": "Pm-3m", "property": "optical response and colour of a metal", "method": {"name": "r²SCAN", "program": "dft", "known_error": "In our tests on 21 metals, its reflectance near 633 nm missed the measured one by 4 percentage points in the median, but by 19 to 28 in copper, TiN and AuAl₂, and in an earlier test by 38 in VN."}, "notes": ["The spectrum is that of independent particles, without local fields or spin–orbit coupling. The free electrons' damping isn't calculated, but taken as 0.1 eV. The transitions between bands are smeared by 0.1 eV, and their lifetimes, which would smooth peaks and dips, are left out.", "A reflectance is a flat surface's at normal incidence, and the colour is that of its mirror reflection in daylight. They and ε are means over polarisations. The film is free-standing and has that mean ε, and the sunlight is AM1.5G. The sphere is far smaller than the wavelength, and a value for a range is a mean over photon energy.", "r²SCAN puts the filled d bands of Ag too high, so any transitions from them begin too low, in a true metal by some tenths of an eV. These are the figures of the magnetic order that is given, and can change much with that order. The plasma energy and colour can be far off if the moments are false.", "The lowest plasmon is taken as the first energy at which ε₁ rises through zero with an ε₂ under 2, or under 5 if that zero is sharp. The strongest peak of energy loss can lie far higher.", "The remaining notes are on the crystal's structure and ground state.", "Without a U, r²SCAN can turn an insulating oxide or halide with moments into a metal.", "r²SCAN can give a metal moments that are too large, or that the real one lacks, and can choose the wrong order."], "caution": "The crystal's structure or ground state is in some doubt; see the notes after the results.", "structure": {"cell": {"a": 5.447}, "sites": [["Ag", "3c", 0, 0.5, 0.5], ["Zr", "1a", 0, 0, 0], ["F", "8g", 0.2268, 0.2268, 0.2268]], "relaxed_in": "r²SCAN", "starting_structure": "a calculated one from the Alexandria database"}, "values": {"unscreened_plasma_energy_of_free_electrons_eV": 0.9, "lowest_plasmon_eV": 0.81, "interband_onset_eV": null, "width_of_clear_window_above_plasmon_eV": 2.13, "reflectance_percent": {"450 nm": 10, "550 nm": 7, "633 nm": 6, "650 nm": 6}, "permittivity_at_633_nm": {"ε1": 2.8, "ε2": 0.01}, "interband_ε2": {"0.5 eV": 2.5, "0.75 eV": 0.58, "1 eV": 0.03, "1.25 eV": 0.13, "1.5 eV": 0.05, "2 eV": 0.0, "3 eV": 1.1, "5 eV": 0.69}, "colour_CIELAB": {"L*": 33, "a*": -1, "b*": -6, "C*": 6}, "sunlight_absorbed_by_an_opaque_piece_percent": 91, "daylight_through_a_10_nm_film_percent": 98, "absorption_of_a_small_sphere_in_water_um2_per_um3": {"400 to 700 nm": 2.5, "700 to 1350 nm": 0.48}, "mean_interband_ε2_from_800_to_2500_nm": 0.43}, "ground_state": {"method": "r²SCAN", "program": "dft", "energy_above_hull_meV_per_atom": 58, "magnetic_order": "ferromagnetic"}, "notes_on_the_results": {"notes": ["With the transitions between bands, the lowest plasmon lies at 0.81 eV, where the mean ε₁ rises through zero and ε₂, with the free electrons' part, is 0.51.", "Up to 8 eV, the mean ε₂ of the transitions between bands has local peaks of 1.1 at 3.0 eV, 0.70 at 4.9 eV and 2.7 at 7.5 eV. It is already over 1 at 0.3 eV, the lowest energy that is looked at, so no onset is given. But it falls under 1 higher up. Counting only energies below 5 eV, it stays there longest from 0.66 eV, and that stretch ends at 2.93 eV. It stays under 1 from the plasmon up to 2.93 eV, which is a clear window of 2.13 eV.", "Between 0.5 and 5 eV, a small sphere of it in water absorbs with its most prominent peak at 0.57 eV, where its cross-section for each volume is 23 μm² per μm³ and ε is −2.5 + 2.1i. The sphere's plasmon needs ε₁ near −3.5 and a small ε₂.", "The remaining notes are on the crystal's structure and ground state.", "The Ag ions lie on a symmetry axis and, by a rough count from the net moment, may have their d level partly filled. Uniform strains that split it led to no clearly lower state, but no run started from a Jahn–Teller distortion that alternates from ion to ion. So r²SCAN could have missed a gap that needs such a distortion, or an order of the orbitals or charges.", "The ground state's Fermi level lies about 0.1 eV below a gap of about 3.2 eV, with 1 hole between them for every 12 atoms."]}, "run_times": {"this_property": ["r²SCAN single point with independent-particle optics (12 atoms, 9×9×9 k-mesh, 119 bands, k·p interpolation between the k-points, spin-polarised): 71 s on 4 vCPUs (AMD EPYC)."]}}